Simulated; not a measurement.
{"formula": "CoO", "space_group": "R-3m", "property": "relaxed structure and ground state", "method": {"name": "rVV10", "program": "VASP 6.6.1", "in_general": "The crystal is relaxed with density functional theory in VASP, a plane-wave PAW code, using rVV10, a nonlocal van der Waals functional, with spin. DFT starts from a learned potential's guess (PET-MAD or PET-OMat) where that lies near the starting structure, and from the starting structure too where the guess goes far. A few collinear magnetic orders are tried wherever a moment survives, and the relaxation keeps the starting symmetry unless such an order lowers it. All this is at 0 K, for perfectly ordered crystals, without zero-point energy, spin–orbit coupling or a Hubbard U. VASP gives the energies, forces and stresses, and our own optimiser moves the atoms and the cell, with the stress corrected for the finite cutoff.", "caveats": ["This functional's exchange is a GGA's, which makes a magnetic insulator's gap far too narrow, or closes it. In our test rev-vdW-DF2 gave NiCl₂ 1.0 eV, where HSE06 gave 4.2.", "The ground state's runs didn't search the filling of the open d or f shell, so a state of lower energy, perhaps with a gap, may have been missed."]}, "notes": ["This functional's exchange is a GGA's, which makes a magnetic insulator's gap far too narrow, or closes it. In our test rev-vdW-DF2 gave NiCl₂ 1.0 eV, where HSE06 gave 4.2."], "values": {"volume_Å3_per_atom": 9.44, "density_g_per_cm3": 6.59, "formation_energy_eV_per_atom": -0.783, "band_gap_eV": 0.0, "magnetic_order": "antiferromagnetic", "net_spin_moment_μB_per_formula_unit": 0.0, "largest_atomic_spin_moment_μB": 2.34}, "structure": {"cell": {"a": 2.855, "c": 8.025}, "sites": [["Co", "3a", 0, 0, 0], ["O", "3b", 0, 0, 0.5]], "relaxed_in": "rVV10", "starting_structure": "a measured one from the Crystallography Open Database", "before_relaxation": {"space_group": "Fm-3m", "cell": {"a": 4.263}, "sites": [["Co", "4a", 0, 0, 0], ["O", "4b", 0.5, 0.5, 0.5]]}}, "measured": ["Measured at an unlisted temperature, in space group Fm-3m: a = 4.263 Å (Sasaki et al., Proceedings of the Japan Academy Series B, 1979; COD 1533087). The relaxed volume is 2.5% smaller. The relaxed crystal is less symmetric than the measured one: its cell's shape differs by strains of up to 9.2%."], "notes_on_the_results": {"notes": ["Relaxed CoO: space group R-3m, 2 atoms in the primitive cell, 9.44 Å³ per atom, 6.59 g/cm³", "The crystal began in space group Fm-3m with 2 atoms in the primitive cell, and lost some of that symmetry.", "Neighbours: Co has 6 O at 2.12 Å [CoO₆ octahedron, angles 85 to 95°]. O has 6 Co at 2.12 Å. The shortest Co–Co distance is 2.85 Å.", "Formation energy: −0.783 eV per atom, from ferromagnetic hcp Co (space group P6_3/mmc) and O₂ molecules.", "Magnetism: antiferromagnetic, with no net moment. Spins are parallel out to 2.85 Å, and opposed in all of the Co–Co pairs at 3.14 Å and in all at 4.25 Å. The spins form alternating (001) layers, 2.7 Å apart. In the usual cubic axes of the undistorted crystal, they are (111) layers. The pairs that O bridges at over 140° are Co–O–Co at 4.25 Å (180°), all opposed. The moments within atomic spheres, whose radii are about 0.4 of each atom's shortest bond and so grow with it, are Co ±2.34 μB.", "This is the lowest state found from 15 collinear starts. On the structure to which parallel spins first relaxed, rougher runs with fewer k-points give the states these energies in meV per Co, by the share of Co–Co pairs that are opposed: this order (half at 3.01 Å and all at 4.26 Å), −175; 1/4 at 3.01 Å and half at 4.26 Å, −109; 1/3 at 3.01 Å and 1/3 at 4.26 Å, −26; 2/3 at 3.01 Å and 1/3 at 4.26 Å, −15.3; parallel, 0. With each relaxed and with the full k-points, this state lies 190 meV per Co below parallel spins. The list leaves out further states, from +17.6 up.", "Parallel spins gain 25 meV per Co on leaving the crystal's symmetry, under which the electrons share a degenerate level's orbitals equally. That comes from filling some of those orbitals rather than others, together with the distortion, and mostly from the filling if the atoms hardly move. The comparison of the orders allows for it.", "Band gap (rVV10): none, so it is a metal. The density of states at the Fermi level, averaged over about 0.1 eV, is 1.05 per eV per atom."]}, "run_times": {"this_calculation": ["VASP, rVV10 single point, 25 runs (light settings): from 10 s (2 atoms, 9×9×9 k-mesh) to 3.9 min (2 atoms, 432 k-points, spin-polarised) on 16 vCPUs, summing to 17 min.", "The learned potential PET-OMat, finite-difference Hessian to precondition DFT's relaxation, 8 runs: from 7 s to 12 s (both of those: 4 atoms) on 4 vCPUs (AMD EPYC), summing to 71 s.", "VASP, rVV10 relaxation, 8 runs (spin-polarised): from 72 s (2 atoms, 13×13×13 k-mesh, 4 steps) to 30 min (4 atoms, 2,916 k-points, 8 steps) on 16 vCPUs, summing to 91 min.", "VASP, rVV10 single point with band energies (4 atoms, 2,916 k-points, bands at 300 k-points, spin-polarised): 2.4 min on 16 vCPUs (AMD EPYC).", "Together these used 29 vCPU-hours."]}}